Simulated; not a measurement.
{"formula": "Tl2CeP2S7", "space_group": "P2_1/c", "property": "relaxed structure and ground state", "method": {"name": "revPBE+D3", "program": "dft", "in_general": "The crystal is relaxed with density functional theory in a plane-wave PAW code, using revPBE+D3, with spin. That is revPBE, a GGA functional, with the D3(BJ) correction for dispersion forces. DFT starts from a learned potential's guess (PET-MAD or PET-OMat) where that lies near the starting structure, and from the starting structure too where the guess goes far. A few collinear magnetic orders are tried wherever a moment survives, and the relaxation keeps the starting symmetry unless such an order lowers it. All this is at 0 K, for perfectly ordered crystals, without zero-point energy, spin–orbit coupling or a Hubbard U.", "caveats": ["Spin–orbit coupling, which is left out, may narrow or close this gap. In our tests on 202 insulators with thallium, pooled over methods from PBE and r²SCAN to hybrids and G₀W₀, it took 0.15 eV off the gap in the median, and up to 1.0."]}, "notes": ["Ce's 4f electrons are in the valence. Functionals often place such levels poorly, and we haven't tested revPBE+D3 on them."], "caution": "Some of these results are doubtful; see the notes after them.", "values": {"volume_Å3_per_atom": 25.64, "density_g_per_cm3": 4.51, "formation_energy_eV_per_atom": -0.821, "band_gap_eV": 0.22, "least_direct_gap_eV": 0.22, "magnetic_order": "ferromagnetic", "net_spin_moment_μB_per_formula_unit": 1.0, "largest_atomic_spin_moment_μB": 0.96}, "structure": {"cell": {"a": 9.819, "b": 6.717, "c": 19.86, "beta": 110.02}, "sites": [["Tl", "4e", 0.1568, -0.0137, 0.2925], ["Tl", "4e", 0.2336, 0.5156, 0.4813], ["Ce", "4e", 0.3429, 0.0283, 0.648], ["P", "4e", 0.0199, 0.0097, 0.4489], ["P", "4e", 0.4454, 0.5097, 0.3408], ["S", "4e", 0.0691, 0.245, 0.6043], ["S", "4e", 0.0942, 0.7516, 0.1021], ["S", "4e", 0.2393, 0.011, 0.768], ["S", "4e", 0.2383, 0.0263, 0.4786], ["S", "4e", 0.4176, 0.0657, 0.2164], ["S", "4e", 0.4644, 0.7478, 0.4076], ["S", "4e", 0.4927, 0.2429, 0.9013]], "relaxed_in": "revPBE+D3", "starting_structure": "a measured one from the Crystallography Open Database", "before_relaxation": {"space_group": "P2_1/c", "cell": {"a": 9.27, "b": 6.675, "c": 20.486, "beta": 108.41}, "sites": [["Tl", "4e", 0.1752, 0.008, 0.313], ["Tl", "4e", 0.2458, 0.5123, 0.4899], ["Ce", "4e", 0.3383, 0.0226, 0.6518], ["P", "4e", 0.0329, 0.0063, 0.4533], ["P", "4e", 0.4324, 0.5118, 0.3349], ["S", "4e", 0.0519, 0.2447, 0.6005], ["S", "4e", 0.0733, 0.7485, 0.0998], ["S", "4e", 0.2194, 0.0004, 0.7659], ["S", "4e", 0.2609, 0.0204, 0.4885], ["S", "4e", 0.4106, 0.0529, 0.2159], ["S", "4e", 0.4497, 0.7477, 0.3991], ["S", "4e", 0.4736, 0.238, 0.8943]]}}, "measured": ["The calculation began from the structure of COD 4000520 (McGuire et al., Chemistry of Materials, 2005, doi:10.1021/cm050412c)."], "notes_on_the_results": {"notes": ["Relaxed Tl₂CeP₂S₇: space group P2_1/c, 48 atoms in the primitive cell, 25.64 Å³ per atom, 4.51 g/cm³", "Neighbours: Tl1 has 10 S at 3.43 to 3.97 Å [1 more S at 4.14 Å]. Tl2 has 10 S at 3.27 to 3.85 Å [1 more S at 4.26 Å]. Ce has 8 S at 2.88 to 3.16 Å. P1 has 3 S (1 at 2.02 and 2 at 2.04 Å) and 1 P at 2.20 Å. P2 has 4 S (2 at 2.04, 1 at 2.05 and 1 at 2.07 Å). S1 has 1 P at 2.04 Å, 1 Ce at 2.92 Å and 4 Tl (1 at 3.29 and 3 at 3.82 to 3.97 Å). S2 and S3 have 1 P at 2.04 to 2.05 Å, 1 Ce at 2.90 to 2.97 Å and 3 Tl at 3.51 to 3.95 Å. S4 and S6 have 1 P at 2.02 to 2.04 Å, 1 Ce at 2.91 to 3.16 Å and 3 Tl at 3.29 to 3.51 Å. S5 has 1 P at 2.07 Å, 2 Ce at 2.97 and 3.02 Å and 1 Tl at 3.43 Å. S7 has 1 P at 2.04 Å, 1 Ce at 2.88 Å and 3 Tl (1 at 3.27, 1 at 3.74 and 1 at 3.85 Å). The shortest Ce–P distance is 3.43 Å and Tl–P 3.79 Å.", "DFT ends in this structure from a learned potential's guess, which lay near the starting structure.", "Formation energy: −0.821 eV per atom, from hcp Tl (space group P6_3/mmc), fcc Ce (space group Fm-3m), black P (space group Cmce; measured enthalpies usually start from red P or else from white P, which lies higher) and orthorhombic S₈ (space group Fddd).", "D3's coefficients for Tl aren't steady in this crystal. As its lengths go from 85% to 102%, their change moves D3's energy by 96 meV per atom, by the program s-dftd3. In our tests of HSE06+D3, crystals in which it moved by over 8 meV per atom typically came out 2% larger in volume than in r²SCAN+rVV10, and others 3% smaller. So this cell and its energy may be false.", "Magnetism: undecided, since the lowest states are too close to rank with confidence. One has opposed spins and no net moment, and the results here are for another, which is ferromagnetic, with a net moment of 1.00 μB per formula unit (μ₀M = 0.038 T). The moments within atomic spheres, whose radii are about 0.4 of each atom's shortest bond and so grow with it, are Ce 0.96 μB.", "This is the lowest state found from 14 collinear starts. On the structure relaxed from parallel spins, rougher runs with fewer k-points give the states these energies in meV per Ce, by the share of Ce–Ce pairs that are opposed: all at 5.35 Å, none at 7.28 Å and none at 7.53 Å, −2.3; none at 5.35 Å, all at 7.28 Å and all at 7.53 Å, −2.2; all at 5.35 Å, all at 7.28 Å and all at 7.53 Å, −2.1; half at 5.35 Å, none at 7.28 Å and none at 7.53 Å, −2.0; parallel, 0. With each relaxed and with the full k-points, the best other state lies within 0.1 meV per Ce of it. The gap depends on the order: in revPBE+D3 and on the same k-points, the other state, with opposed spins and no net moment, has a gap that is 0.06 eV wider. The list leaves out further states, from −2.0 up.", "Band gap (revPBE+D3): 0.22 eV, direct, at the zone-boundary point k = (0.5, 0, 0). Both edges belong to the majority spin. The valence bands are as high at Γ, to within 0.01 eV. Spin–orbit coupling, which is left out, may narrow or close this gap. In our tests on 202 insulators with thallium, pooled over methods from PBE and r²SCAN to hybrids and G₀W₀, it took 0.15 eV off the gap in the median, and up to 1.0. Here k is in the reciprocal axes of the conventional cell."], "on_the_method": {"caveats": ["D3's coefficients for Tl aren't steady in this crystal. As its lengths go from 85% to 102%, their change moves D3's energy by 96 meV per atom, by the program s-dftd3. In our tests of HSE06+D3, crystals in which it moved by over 8 meV per atom typically came out 2% larger in volume than in r²SCAN+rVV10, and others 3% smaller. So this cell and its energy may be false.", "D3's coefficients change steeply with this crystal's size, which may have given it a false cell, energy, modulus or magnetic order."]}}, "run_times": {"this_calculation": ["The learned potential PET-MAD, first guess at the structure, which DFT may not use (48 atoms): 18 s on 4 vCPUs (AMD EPYC).", "revPBE+D3 single point, 19 runs (spin-polarised): from 41 s (48 atoms, 16 k-points, light settings) to 8.9 min (96 atoms, 8 k-points, light settings) on 16 vCPUs, summing to 71 min.", "revPBE+D3 single point (48 atoms, 12 k-points, light settings): 44 s on 4 vCPUs (Intel Xeon).", "revPBE+D3 relaxation, 5 runs (48 atoms, spin-polarised): from 4.8 min (36 k-points, 2 steps) to 30 min (18 k-points, 26 steps) on 16 vCPUs, summing to 1.7 h.", "revPBE+D3 relaxation (48 atoms, 36 k-points, spin-polarised, 6 steps): 40 min on 32 vCPUs (Intel Xeon).", "revPBE+D3 single point with band energies, 2 runs (48 atoms, 36 k-points, spin-polarised): 2.7 min (bands at 22 k-points) and 4.6 min (bands at 56 k-points) on 16 vCPUs (AMD EPYC).", "revPBE+D3 single point with band energies, 2 runs (48 atoms, 36 k-points, spin-polarised): 5.2 min (bands at 22 k-points) and 6.5 min (bands at 56 k-points) on 32 vCPUs (AMD EPYC).", "s-dftd3, D3 dispersion energies at several volumes (48 atoms): 1 s on 4 vCPUs (AMD EPYC).", "Together these used 75 vCPU-hours."]}}